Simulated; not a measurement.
{"fragment": "NH2NH", "formula": "H3N2", "covered_by": "NH*, 4 in the cell, or 3.9 a nm²", "face": "Ir(111)", "about": "Part of a network of reactions for the thermal atomic layer deposition of Ir on itself. The slab was cut from the crystal at rev-vdW-DF2's lattice (a = 3.859 Å), and is 11.1 Å thick, with its lowest 67% of atoms held. In rev-vdW-DF2's tests of this slab with Cl, CO and an adatom, a finer k-mesh than the energies' moved an energy of adsorption by up to 0.02 eV (1.0%), a wider cell (where the site was the same) by 0.05 eV (2.3%), and more held layers by 0.06 eV (2.9%), where the percentages are of those energies' mean size.", "method": "Plane-wave PAW DFT in our DFT code. rev-vdW-DF2 made the structures and vibrations, from starts that learned potentials proposed, and r²SCAN+rVV10, optB88-vdW and RPBE are single points on those structures. optB88-vdW is close kin to rev-vdW-DF2, so their agreement shows little. RPBE has no dispersion, so it binds large fragments too weakly, to the slab and to each other. A star marks what is adsorbed. Energies are electronic, with no zero-point energy unless they say so. PET-MAD ran with D3 dispersion. The slab is Ir96, with its lowest 64 atoms held, in a cell of 1.03 nm² by 27.5 Å, with a dipole correction. Its k-mesh is 2×2 shifted for structures and 3×3 shifted for energies, which are extrapolated from a Gaussian smearing of 0.2 eV. Each energy had a search for lower electronic states. rev-vdW-DF2's also tested for a magnet, and the other methods have spin only where it found one. In a bond or a structure the slab's atoms are marked (s) and the layer's (l), and z is from the slab's highest atom under the layer alone. Atoms count as bonded within 1.22 times the sum of their covalent radii plus 0.1 Å, and hollows of different stacking aren't told apart. Wavenumbers are with the slab held still, so by the reduced mass the stretch of a bond to one of its atoms is too low, by up to about half where that atom is much the lighter. The layer is held still too, so the stretch of a heavy atom's bond to one of its light atoms can be several times too low. The layer's copies are spectators, and whatever the equation names is added to them. Every structure has that same count, which stay whole on the slab but are arranged anew, and its energy is taken against the layer alone, as its own search arranged it, which needn't be the lowest way. What is added can squeeze the spectators into the rest of a small cell, which can cost more than on a wide face at this coverage. Only a metal atom that is added, bare or in a complex, may bond to spectators, and not if one of its ligands is their like. Any other bond to one counts as another species, and so as another step. Whether such a layer would form, or last at a process's temperature, isn't tested here.", "the_layer_alone_in_rev-vdW-DF2": {"copies_by_their_bonds": {"N to 3 Ir": 4}}, "known_errors": ["Against 9 binding energies of H, O and small molecules on Ru, Rh and Ir, derived from measurements, the mean absolute error was 0.33 eV (29% of the mean size) in rev-vdW-DF2, 0.49 (43%) in r²SCAN+rVV10, 0.33 (29%) in optB88-vdW and 0.29 (25%) in RPBE. In rev-vdW-DF2, all of them were too strong. RPBE's error is mostly that of NH₃ and two alkanes, which it binds too weakly or not at all. In rev-vdW-DF2, 7 differences between them of over 0.2 eV (0.61 on average) were 25% off, and 100% had the right sign. So rev-vdW-DF2 missed our pass mark (0.2 eV and 25%, with differences under 50% off and 85% right in sign). Trends between faces are barely tested. No measured case had a halogen, a precursor or a large ligand, or was on Mo or a compound.", "That check is of clean faces. Among spectators only two values were checked, water's binding among O on Ru and CO's barrier to burning among O on Rh (with 0.44 of a layer, against the measured 0.5), and the mean absolute error was 0.18 eV (20% of the mean size) in rev-vdW-DF2, 0.33 (37%) in r²SCAN+rVV10, 0.18 (21%) in optB88-vdW and 0.27 (30%) in RPBE. These are too few for a pass.", "A lower arrangement may exist. A fragment that is no step's reactant has seldom had such a start.", "Of 161 random states and tops on covered faces, a search twice as long from another seed found one lower by over 0.1 eV for 29 (18%), by 1.12 eV at most, and only a higher one for 25. It found one for 1 of the 2 that had none.", "In 14 random cases with no spin in the narrower cells, VASP's r²SCAN+rVV10 gave the saddles' heights over their two ends within 0.008 eV of this program's on average (1.0% of their mean size), and 0.04 eV at worst."], "search": "The learned potential PET-MAD relaxed 72 starts, and then 48 changes to the lowest. Some were set aside, as a spectator broke up (7 starts). Another learned potential relaxed the lowest again. DFT relaxed 5 of the proposed structures.", "reaction": "2 NH3(g) → NH2NH* + 1.5 H2(g)", "its_energy_eV": {"covered": {"rev-vdW-DF2": 1.16, "r²SCAN+rVV10": 1.09, "optB88-vdW": 1.21, "RPBE": 2.25, "range": "1.16 eV, 81% of their mean size (0.12 eV without RPBE)", "signs": "agree"}, "clean": {"rev-vdW-DF2": 0.34, "r²SCAN+rVV10": 0.27, "optB88-vdW": 0.41, "RPBE": 1.41}}, "rise_from_the_clean_face_eV": {"rev-vdW-DF2": 0.81, "r²SCAN+rVV10": 0.82, "optB88-vdW": 0.8, "RPBE": 0.84, "range": "0.04 eV, 5% of their mean size (0.02 eV without RPBE)", "signs": "agree"}, "in_rev-vdW-DF2": {"bonded": "N to 2 Ir; N to 1 Ir", "bonded_on_the_clean_face": "N to 2 Ir; N to 1 Ir", "bonds_to_the_slab_Å": {"N1–Ir(s)": [2.12, 2.12], "N3–Ir(s)": [2.15]}, "own_bonds_Å": {"N1–H2": 1.03, "N1–N3": 1.45, "N3–H4": 1.03, "N3–H5": 1.03}, "bader_charge_e": -0.18, "bader_charges_e": {"N1": -0.65, "H2": 0.37, "N3": -0.66, "H4": 0.38, "H5": 0.38}, "work_function_eV": {"the_layer_alone": 4.2, "with_it": 3.22}, "wavenumbers_cm-1": "204 247 349 395 501 655 728 884 1007 1184 1267 1528 3251 3314 3356", "to_the_nearest_spectators_Å": ["H5–N(l) 3.40", "H4–N(l) 3.40", "H5–N(l) 4.24"], "structure_Å": "N1 0.00 0.00 1.57; H2 -0.54 -0.31 2.39; N3 1.22 0.70 1.93; H4 1.02 1.58 2.43; H5 1.87 0.09 2.44; Ir(s) 0.40 -1.30 -0.06; Ir(s) -0.93 0.99 -0.06; Ir(s) 1.88 1.08 -0.09; N(l) 3.12 -2.83 1.25; N(l) -0.91 4.09 1.22; N(l) 5.94 0.26 1.23"}, "run_times": ["a search for a fragment's layers with the learned potential PET-MAD (136 atoms): 1,955 s on 16 vCPUs (AMD EPYC).", "anneals by molecular dynamics, and relaxations with a learned potential, and not DFT (104 atoms): 105 s on one shared H100.", "relaxations with a learned potential, and not DFT, 2 runs (104 to 109 atoms): 1 s each on one shared H100.", "rev-vdW-DF2 relaxation of a slab in our DFT code, 10 runs (104 to 109 atoms): 64 to 173 s each on 16 vCPUs (AMD EPYC, Intel Xeon).", "rev-vdW-DF2 single point on a slab in our DFT code, with a search for lower electronic states, 3 runs (104 to 109 atoms): 67 to 731 s each on 16 vCPUs (AMD EPYC).", "a search for a fragment's poses with the learned potential PET-MAD (101 atoms): 131 s on 16 vCPUs (AMD EPYC).", "a search for a fragment's poses among spectators with the learned potential PET-MAD (109 atoms): 333 s on 16 vCPUs (AMD EPYC).", "r²SCAN+rVV10 single point on a slab in our DFT code, with a search for lower electronic states, 2 runs (104 to 109 atoms): 235 to 490 s each on 16 vCPUs (AMD EPYC, Intel Xeon).", "optB88-vdW single point on a slab in our DFT code, with a search for lower electronic states, 2 runs (104 to 109 atoms): 59 to 144 s each on 16 vCPUs (AMD EPYC).", "RPBE single point on a slab in our DFT code, with a search for lower electronic states, 2 runs (104 to 109 atoms): 54 to 116 s each on 16 vCPUs (AMD EPYC, Intel Xeon).", "rev-vdW-DF2 force constants of an adsorbate by finite differences in our DFT code (109 atoms): 1,060 s on 16 vCPUs (Intel Xeon)."]}